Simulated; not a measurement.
{"formula": "Al2O3", "space_group": "R-3c", "property": "point defect", "of": {"defect": "interstitial Na"}, "method": {"name": "r²SCAN supercell at one k-point, searched from several starting structures in PBEsol, corrected for its size, and set against HSE06's band edges, with the energies of the states that are stable or nearly so from a larger supercell of 190 atoms", "program": "VASP 6.6.1, with our DFT code for the band edges and the permittivity, and pydefect 0.10.1 for the correction", "known_error": "This sort of defect wasn't checked systematically, but donors' levels deeper than 0.1 eV were 0.4 eV from measured ones on average, and anion vacancies' 0.6 eV; formation energies were 0.5 eV off for Schottky and Frenkel pairs, nearly all in halides, and a like calculation of neutral oxygen vacancies was 0.8 eV off; those tests had no larger supercell."}, "notes": ["Charges from +1 to −1 were calculated, in a supercell of 80 atoms whose images lie 9.5 Å apart. There, at one mean-value k-point, away from Γ, VASP relaxed six defect structures with PBEsol, and then, with r²SCAN, the best at each charge that the defect held. A relaxation stops, often at its first step in the second functional, once it is predicted to gain under 4 meV more in the first or 8 meV in the second, and that gain is counted. One that runs out of steps may have up to 50 meV left. The size correction (after Kumagai and Oba) uses a static permittivity of 9.3 to 11.3 by axis.", "Only its likeliest places were calculated, so a lower one may have been missed. Only the nearest neighbours are listed, so longer bonds may be left out. HSE06 often makes so wide a gap too narrow, by a few tenths of an eV or, in the widest, by over 2 eV, so levels may lie further from one edge or both than is given, and one just inside the true gap may be missed. The edges' error also passes into the formation energies of charged states, and of those with a shallow or localised carrier.", "The remaining notes are on the crystal's structure and ground state.", "The gap in r²SCAN is typically 20 to 30% too narrow, by our tests."], "caution": "Some of these results are doubtful; see the notes after them.", "structure": {"cell": {"a": 4.759, "c": 12.995}, "sites": [["Al", "12c", 0, 0, 0.1481], ["O", "18e", 0.3064, 0, 0.25]], "relaxed_in": "r²SCAN", "starting_structure": "a measured one from the Crystallography Open Database"}, "values": {"host_band_gap_eV": 8.09, "stable_charges": [1, 0], "further_charges_may_be_stable": true, "transition_levels": [{"charges": "+1/0", "above_valence_band_eV": null, "below_conduction_band_eV": null}], "formation_energy_with_fermi_level_at_valence_band_top_eV": {"+1": -0.47, "0": null}, "formation_energy_with_fermi_level_in_mid_gap_eV": 3.58, "growth_for_these_energies": {"favours_the_defect": "most", "chemical_potentials_from_elements_at_0_K_eV": {"Na": -0.23}, "in_equilibrium_with": ["elemental Al", "solid NaAlO₂ from the Materials Project"]}, "unpaired_electrons": {"+1": 0, "0": 1}}, "ground_state": {"method": "r²SCAN", "program": "our DFT code", "energy_above_hull_meV_per_atom": 0, "magnetic_order": "none"}, "notes_on_the_results": {"notes": ["Aligned by the mean electrostatic potential, HSE06's valence-band top lies 0.89 eV below r²SCAN's, and its conduction-band bottom 0.05 eV above r²SCAN's, whose gap is 7.16 eV with the supercell's settings. Unless it is said below, a deep level stays put while those edges move, so its depth changes by that edge's shift.", "With r²SCAN, VASP also relaxed the states that are stable or nearly so in a larger supercell, of 190 atoms whose images lie 12.7 Å apart, and corrected them likewise. That changed their energies by +0.01 eV at +1 and −0.10 eV at 0 with the electron trapped. The results include those changes, while the structures, the relaxation that follows a capture and any other state's energy are the first cell's. Counting from the valence-band top, the first cell alone gave (+1/0) at 7.88 eV. Not all of that is settled. A still larger cell might move (+1/0) by up to as much again, either way.", "It isn't known whether the defect can turn negative.", "At a charge of +1, it has 6 O at 2.03 Å and 2 Al at 2.20 Å. At a charge of 0 the defect has the localised electron. 42% of its orbital is on one Al, with 31% in all on three O and 6% on one Na nearby. The Al's 6 bonds to O, of 1.84 to 1.96 Å, change by between −0.02 and +0.33 Å.", "From its element at 0 K, whatever else that would form, it costs 0.23 eV less.", "The following capture's numbers are only for information, and aren't settled, since the energy of one of its two charges isn't. At a charge of 0 the defect can capture a hole from the valence-band top, which frees 7.77 eV. The atoms then move, by 2.3 amu^½ Å in mass-weighted distance, and give 2.29 eV to phonons, so the emission peaks at 5.48 eV. Of that relaxation, 0.48 eV is the correction for the cell's size, mostly for the ions' polarisation beyond it. The motion and its forces are only those within the cell. By the forces that set off that motion, the phonons' mean energy is 68 meV, and so the Huang–Rhys factor is 34. That makes the band 0.93 eV wide at half its height in the cold, and 1.00 eV at 300 K. The two states' parabolas cross 3.3 eV up, which is the classical barrier to capture without light. Any error in HSE06's gap passes into these energies.", "At a charge of 0 the electron is loosely trapped. In our tests such ones came out up to 1.1 eV deeper than in HSE06, so that charge's energy and levels aren't settled.", "These numbers aren't settled, and are only for information. With the Fermi level at the valence-band top, the formation energy came out at 7.30 eV at a charge of 0. A localised carrier's energy is from an orbital of the distorted cell without it, and moves with its band edge from r²SCAN to HSE06. Counted from the valence-band top, the runs put the level (+1/0) at 7.77 eV.", "O₂ is taken as no richer than at 1000 K and 1 bar, and all else is at 0 K. With the Fermi level less than 0.47 eV above the valence-band top its energy is below zero, so it would form until it had pushed the Fermi level back.", "The functionals r²SCAN, HSE06 and DD-RSH-CAM agree that this defect can turn positive (a donor level), and that it is stable at a charge of +1 and 0. A level counts here however deep it is, and needn't dope the crystal. Further charges may be stable in each. No level has a value in two of them. These results aren't independent: each hybrid starts from r²SCAN's structures and spins and tries no other charge, and r²SCAN takes HSE06's band edges.", "Across a series of dopants between the atoms in this crystal, r²SCAN, HSE06 and DD-RSH-CAM agree on the trend of the levels that all three give as values. Among 8 dopants, 30 pairs of those levels have the same charges and lie at least 5% of the gap apart in some functional, and all three put 30 of these pairs in the same order. That leaves out any level that one of them doesn't settle, on which they may agree less. On whether a dopant can turn positive, negative, both or neither anywhere in the gap, they agree for 8 of the 8 whose stable charges all three give."]}, "run_times": {"this_property": ["Our DFT code, r²SCAN single point (10 atoms, 100 k-points): 6 s on 4 vCPUs (Intel Xeon).", "Our DFT code, HSE06 single point with band energies (10 atoms, 4×4×4 k-mesh, bands at 1 k-point): 9 s on 16 vCPUs (AMD EPYC).", "Our DFT code, r²SCAN single point with band energies (10 atoms, 6×6×6 k-mesh, bands at 4 k-points): 5 s on 4 vCPUs (Intel Xeon).", "Our DFT code, r²SCAN DFPT Γ-point phonons, permittivity and Born charges with their ground state (10 atoms, 100 k-points, further k-points of its own for the field's response): 9 s on 16 vCPUs (AMD EPYC).", "pydefect, finite-size charge corrections, 11 runs: 2 to 3 s each on 4 vCPUs (AMD EPYC), summing to 25 s.", "Its runs, timed or not, include those on the perfect crystal, and any on an element, but not those behind its hull of competing phases."]}}